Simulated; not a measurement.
{"title": "HCl adding across the Si–N back bond (to *NH) of (*N)₂(*NH)Si(OH), on β-Si₃N₄(0001) with 6.0 OH and 6.0 NH per nm²", "sort": "addition across a back bond", "process": "chemical etching, by neutral molecules or atoms in a vacuum, with no ions, light or solvent", "equation": "(*N)₂(*NH)Si(OH) + HCl(g) → (*N)₂SiCl(OH)···*NH₂", "notation": "A star marks an atom that is bound to the rest of the solid, a dot a dangling bond, and (g) one molecule or atom in the gas.", "surface": "β-Si₃N₄(0001) with 6.0 OH and 6.0 NH per nm².", "molecules": ["HCl, hydrogen chloride"], "series": [{"series": "A molecule breaks one of a surface atom's bonds (the proton's relay: none; the surface: β-Si₃N₄(0001) with 6.0 OH and 6.0 NH per nm²; the site: 1; the bond: to *NH (a back bond); the atom's end groups: (OH); the atom's bonds to the solid: 3)", "what_changes": "the etchant", "here": "HCl"}, {"series": "A molecule breaks one of a surface atom's bonds (the etchant: HCl; the proton's relay: none; the surface: β-Si₃N₄(0001) with 6.0 OH and 6.0 NH per nm²; the site: 1; the atom's end groups: (OH); the atom's bonds to the solid: 3; the kind of bond: one to the solid)", "what_changes": "the bond", "here": "to *NH (a back bond)"}, {"series": "A molecule breaks one of a surface atom's bonds (the etchant: HCl; the proton's relay: none; the surface: β-Si₃N₄(0001) with 6.0 OH and 6.0 NH per nm²; the site: 1; the bond: to *NH (a back bond); the atom's bonds to the solid: 3)", "what_changes": "the atom's end groups", "here": "(OH)"}, {"series": "A molecule breaks one of a surface atom's bonds (the etchant: HCl; the proton's relay: none; the atom's end groups: (OH); the atom's bonds to the solid: 3; the kind of bond: one to the solid)", "what_changes": "the surface and its site, and where an atom has unlike bonds the one that breaks", "here": "β-Si₃N₄(0001) with 6.0 OH and 6.0 NH per nm²; site 1; (*N)₂(*NH)Si(OH); bond to *NH (a back bond)"}], "method": {"slab": "The slab was cut from the bulk crystal, with five atomic planes. Its lowest layers are held at the bulk's places, and their cut bonds are capped with H. Its top was annealed with the learned potential PET-MAD-S 1.6, and r²SCAN+rVV10 then chose among several forms. For this record DFT relaxed all but the 60 held atoms of the slab's 150 (Si₄₅N₆₀H₃₆O₉), in a periodic cell of 13.16 by 13.16 Å at 120° (1.50 nm²) that is 25 Å high. The cell's sides and the held atoms' places were set beforehand, with our DFT code, another plane-wave PAW code.", "dft": "Plane-wave PAW DFT in VASP 6.6.1, with a cutoff of 500 eV, the Γ point alone, Gaussian smearing of 0.01 eV and a dipole correction. Each gas is one molecule in a box, at the same cutoff. The PAW datasets are VASP's Cl_h, H_GW, N_GW_new, O_GW_new and Si, whose projectors are applied in real space on slabs. Structures were converged on r²SCAN+rVV10's own forces, to 0.03 eV/Å unless a doubt says otherwise, by our optimiser, in which a learned potential only chooses the next point. Each energy is then a single point from a fresh start, with its total moment held at a whole number. Where a closed shell on a slab had orbitals that polarise easily, or a narrow gap, a start with opposed moments was tried too, and a triplet if that won, if the gap was narrow or, in r²SCAN+rVV10, if one atom had filled and empty levels close together. A molecule with a small gap was tried at other total moments. Other methods began from r²SCAN+rVV10's moments, and on a slab kept an open shell's total. The lowest state is given, and that search can miss a lower one. The values in HSE06-D3(BJ), rev-vdW-DF2 and RPBE are such single points on r²SCAN+rVV10's structures, and not those methods' own minima or saddles. RPBE has no dispersion term, so can put a state that dispersion binds, as it does a large adsorbed molecule, far too high. Short launches in RPBE start each run, seed its spins, and print the charges of r²SCAN+rVV10's orbitals, which they then hold still. Their energies and forces, of which VASP can warn, aren't used. HSE06's exact exchange is on VASP's coarser grid (PRECFOCK = Fast), which by an estimate puts about 1% of such cases off by 0.02 to 0.05 eV, or over 10% of a small value.", "search": "Paths were searched with the potential PET-MAD (PET-MAD-S 1.6, learned from r²SCAN without spin), with D3(BJ) added. From 1 choice of reacting atoms it relaxed 187 poses with the bonds half made, tried to climb from 20 of them to saddles, and drove the bonds from 42 other starts, and found 30 paths, repeats included. 4 of the lowest paths were then tried in DFT. The record gives one that runs downhill from the gas if there is one, and otherwise the lowest, preferring those without side reactions. Each saddle has a negative curvature in DFT, and was followed down on both sides. A lower path, or another reaction altogether, may exist. Any barrier between the gas and the path's start wasn't searched for in DFT. Beside those counts, a second search from 29 new starts, with another learned potential, offered DFT no further path. The lowest product was also sought by a second search, from new starts. Adsorbed forms were then sought again, by 114 relaxations on PET-MAD, this time also keeping those in which a proton passes to a base. DFT relaxed 1 of the new forms. DFT also relaxed an adsorbed form that an earlier search had met on this surface, for this step or another. That gave the adsorbed complex.", "clusters": "A value “on a cluster” is the slab's in HSE06-D3(BJ), plus the named method's less HSE06-D3(BJ)'s on H10ClN3OSi2, which is cut from each structure around the reacting atoms, with H on its 7 cut bonds. A gas is its own cluster. Those runs are PySCF's, all-electron and scalar-relativistic (X2C), with density fitting and no counterpoise correction. The functionals are in x2c-TZVPPall with added diffuse functions, and the VV10 and rVV10 terms are evaluated on densities that were converged without them. CCSD(T) is on restricted Hartree–Fock orbitals in x2c-TZVPPall, with a frozen core, and without the empty natural orbitals that MP2 and HSE06 hardly fill. MP2 adds those orbitals and the step to x2c-QZVPPall with diffuse functions, without extrapolating. Whatever the cluster leaves out, such as most of a molecule's binding by dispersion, stays the hybrid's. In six steps of deposition, ωB97M-V's values on a cluster lay a mean 0.07 eV (6%) from its values on the whole slab in our DFT code, mostly binding more, and 0.19 eV (25%) for one adsorption.", "zero_point_terms": "They are harmonic, from the vibrations of 10 atoms at and around the reacting bonds, with all the others held. DFT's are from central differences of 0.03 Å, which soften the turning of an X–H, so that a free H₂'s or HF's reads up to about 200i cm⁻¹. "}, "known_errors": ["Where 17 saddles from the same search were set against experiments, mostly for small molecules on silicon and metals, r²SCAN+rVV10's energy from the gas was off by 0.38 eV on average (70% of their mean size), and too low in 16. Against seven measured activation energies of eliminations from silanes, halodisilanes and germanes in the gas, r²SCAN+rVV10 with zero-point terms was off by 0.18 eV on average (8%), and missed our mark on the changes between like reactions (0.28 eV off, or about 100% of their mean size). On those molecules ωB97M-V (7%) and CCSD(T) (5%) met our marks. The highest step of one atom's removal didn't predict the measured activation energies of eight whole etches of Si and SiO₂, and missed our mark. Three of those, all by halogens or their atoms, had a stage for which no path to a stable product was found, and the other five were off by 0.8 eV on average (about 80%). These checks, and any counts of repeated searches, are from calculations in our DFT code, another code. The quickest 26 of 28 steps that were searched afresh in both codes had the same sort of outcome, though in one a search found only a part of the path. Their r²SCAN+rVV10 barriers and other energies differed by a mean 0.018 eV (under 2%), and by at most 0.05 eV but for two reaction energies (0.13 and 0.28 eV), whose searches probably found different products. The other 2 weren't compared.", "In a random 44 steps with a whole barrier, a harder search from another seed moved that by a mean 0.04 eV (3%), and lowered no highest saddle by over 0.05 eV, but in two it found only a barrier 0.3 or 0.5 eV (5 or 48%) higher. Of eight with a partial or stray path, it lowered one by 1.05 eV (75% of those barriers' mean). Of 11 with no barrier, it gave a saddle in one. ", "Energies are electronic ones, extrapolated to no smearing, with no zero-point, thermal or entropy terms and no spin–orbit coupling. They hold for this slab and coverage, and the slab's size wasn't varied for this case.", "A lower adsorbed form may still lie nearby. "], "doubts": ["Some of these results are doubtful; see the notes after them."], "reacting_bonds": {"mechanism_searched": "The reacting Si atom gains Cl, and its N gains H. The learned potential found no product in which those two stay apart, so they may keep a dative bond (···).", "site_and_mechanism": "directly", "bonds_to_form": ["Si85–Cl151", "N99–H152"], "bonds_to_break": ["Cl151–H152"], "bonds_free_to_break_or_stay": ["Si85–N99"]}, "outcome": "The path reached no stable product. The atoms had to be dragged into the product's bonding, and fell out of it when they were let go. Any saddle among the states only leads to an intermediate on the way. But a separate search did find a product that holds, to which no path is given. ", "values": [{"quantity": "barrier", "definition": "The path reached no stable product, so the barrier is unknown.", "eV": null}, {"quantity": "adsorption energy"}, {"quantity": "reaction energy to the lowest product found", "definition": "The same equation's energy, to the lowest product of a separate search over sites and conformers, which a learned potential proposed and DFT relaxed. No path to that product was calculated. Its route or site: directly. In it Si85 is bonded to O133, N79, N94, N99 and Cl151; N99 is bonded to H132, H152, Si72 and Si85; Cl151 is bonded to Si85; H152 is bonded to N99.", "eV": {"r²SCAN+rVV10": 1.13, "HSE06-D3(BJ)": 1.16, "rev-vdW-DF2": 1.09, "RPBE": 1.84}, "agreement": "The slab's 3 methods with dispersion agree on the sign, and span 0.07 eV, or 6% of r²SCAN+rVV10's value. RPBE, without dispersion, has the same sign as r²SCAN+rVV10."}], "notes": ["In the adsorbed complex a proton is already shared or has passed to a base, and no other bond has changed. That is the lowest state found before the highest saddle.", "No rate is given, since the barrier or the vibrations that were calculated don't support one."], "states": {"about": "All of these are r²SCAN+rVV10's, unless a key names another method. An atom's number is its place in the cell, and a bonded neighbour is any atom within about 1.3 times the sum of the covalent radii, which at a saddle can be a mere contact. Energies count from the surface before the step, with any arriving gas far away. An imaginary wavenumber is from DFT's curvature along a direction that the optimiser's model gave, so its size is roughly a lower limit. Stiff vibrations are the harmonic ones above 1300 cm⁻¹, of the atoms around the reacting bonds alone. A slab's gap and edges are those of the whole thin slab at its k-points, surface states and underside included, so they aren't the material's own. Where a molecule has no bound empty level, its LUMO is a state of its box. The dipole is the whole cell's, and is positive where its positive end is on top. Bader's charges are from VASP's smooth valence density, in basins that critic2 found, and in tests lay up to 0.23 e from those of our DFT code (about 6% of Si's, and 10% of H's). ", "in_order": [{"state": "the surface before the step", "is": "a minimum", "lengths_Å": {"Si85–N99": 1.72}, "stiff_vibrations_per_cm": [3405, 3608], "bonded_neighbours_Å": {"Si85": "O133 1.63, N99 1.72, N94 1.72, N79 1.74", "N99": "H132 1.02, Si85 1.72, Si72 1.72"}, "bader_charges_e": {"Si85": 3.13, "N99": -2.0}, "gap_eV": {"r²SCAN+rVV10": 4.63, "HSE06-D3(BJ)": 5.02}, "band_edges_from_the_vacuum_eV": {"r²SCAN+rVV10": {"highest_filled": -6.62, "lowest_empty": -1.99}, "HSE06-D3(BJ)": {"highest_filled": -7.26, "lowest_empty": -2.24}}, "dipole_e_Å": -1.22, "angles_deg": {"Si85–N99–Si72": 127}}, {"state": "the arriving gas", "is": "a molecule of HCl", "lengths_Å": {"Cl151–H152": 1.28}, "stiff_vibrations_per_cm": [2979], "bonded_neighbours_Å": {"Cl151": "H152 1.28", "H152": "Cl151 1.28"}, "bader_charges_e": {"Cl151": -0.3, "H152": 0.3}, "homo_lumo_gap_eV": {"r²SCAN+rVV10": 7.79, "HSE06-D3(BJ)": 8.3}}, {"state": "the adsorbed complex", "is": "a minimum off the path, the lowest that was found before the step's heavy atoms react, which may lie at another site", "energy_eV": -0.56, "lengths_Å": {"Cl151–H152": 2.8, "H152–N99": 1.04, "Cl151–H143": 1.96}, "stiff_vibrations_per_cm": [1584, 2981, 3126, 3200], "bonded_neighbours_Å": {"N99": "H132 1.04, H152 1.04, Si85 1.82, Si72 1.84", "H143": "O140 1.01", "Cl151": "none", "H152": "N99 1.04"}, "bader_charges_e": {"N99": -1.83, "H143": 0.67, "Cl151": -0.73, "H152": 0.53, "sum over the atoms from the gas": -0.2}, "gap_eV": {"r²SCAN+rVV10": 4.62, "HSE06-D3(BJ)": 5.0}, "dipole_e_Å": -1.57}, {"state": "the path's start", "is": "a minimum", "energy_eV": -0.23, "lengths_Å": {"Si85–Cl151": 4.11, "N99–H152": 2.99, "Cl151–H152": 1.35, "Si85–N99": 1.71}}, {"state": "the saddle", "is": "a saddle", "energy_eV": 0.21, "lengths_Å": {"Si85–Cl151": 3.5, "N99–H152": 1.56, "Cl151–H152": 1.47, "Si85–N99": 1.76}, "angles_deg": {"H152–Cl151–Si85": 35, "N99–Si85–Cl151": 59, "Cl151–H152–N99": 165, "Si85–N99–H152": 95}, "imaginary_wavenumber_per_cm": 481, "stiff_vibrations_per_cm": [3356, 3614], "bonded_neighbours_Å": {"Si85": "O133 1.63, N94 1.70, N79 1.72, N99 1.76", "N99": "H132 1.03, Si85 1.76, Si72 1.80", "Cl151": "H152 1.47", "H152": "Cl151 1.47"}, "bader_charges_e": {"Si85": 3.13, "N99": -1.9, "Cl151": -0.53, "H152": 0.42, "sum over the atoms from the gas": -0.1}, "gap_eV": {"r²SCAN+rVV10": 4.62, "HSE06-D3(BJ)": 5.04}, "dipole_e_Å": -1.02}, {"state": "intermediate 1", "is": "a minimum", "energy_eV": -0.56, "lengths_Å": {"Si85–Cl151": 3.92, "N99–H152": 1.04, "Cl151–H152": 2.8, "Si85–N99": 1.82}}, {"state": "the path's end", "is": "no minimum, but the point to which the atoms were dragged", "energy_eV": 0.9, "lengths_Å": {"Si85–Cl151": 2.59, "N99–H152": 1.03, "Cl151–H152": 2.4, "Si85–N99": 1.89}}]}, "structures": {"about": "Positions in Å of the reacting groups and the atoms that hold them, with the vacuum along +z. The minima and saddles are r²SCAN+rVV10's. The slab is periodic in its plane, so two bonded atoms may be printed a cell apart.", "the path's start": "Si72 -1.15 2.40 11.57; N79 1.97 1.39 11.54; Si85 1.55 2.22 13.01; N94 2.20 3.81 13.11; N99 -0.15 2.36 12.97; H132 -0.55 2.87 13.75; O133 2.15 1.45 14.32; Cl151 -0.15 0.06 16.08; H152 -1.03 0.59 15.21", "the saddle": "Si72 -1.15 2.36 11.60; N79 1.98 1.39 11.53; Si85 1.65 2.22 13.00; N94 2.20 3.83 13.08; N99 -0.11 2.25 13.07; H132 -0.43 2.99 13.72; O133 2.36 1.47 14.25; Cl151 -0.08 0.42 15.44; H152 -0.21 1.18 14.20"}, "notes_on_the_results": {"doubts": ["The crystal's own narrow channels run straight through the slab, to its held back. Its lowest empty level lies at its back.", "Another proposed path, which might be lower, came to nothing in DFT. The path has a hump, beyond which no minimum was found."]}, "run_times": ["search for the lowest product with the learned potential PET-MAD and D3(BJ), 2 runs (152 atoms): 374 to 582 s each on 16 vCPUs (AMD EPYC).", "search for the step's paths with the learned potential PET-MAD and D3(BJ) (152 atoms): 11,283 s on 16 vCPUs (AMD EPYC).", "starts for a second search with the learned potential PET-MAD and D3(BJ) (152 atoms): 893 s on 8 vCPUs (AMD EPYC).", "searches for saddles and their ends with a learned potential, and not DFT (152 atoms): 151 s on one shared H100.", "first guesses at the step's saddles with the learned potential PET-MAD and D3(BJ) (152 atoms): 750 s on 16 vCPUs (AMD EPYC).", "relaxations with a learned potential, and not DFT (152 atoms): 73 s on one shared H100.", "checks of the proposed structures with the learned potential PET-MAD and D3(BJ) (152 atoms): 28 s on 8 vCPUs (AMD EPYC).", "search for adsorbed complexes with the learned potential PET-MAD and D3(BJ) (152 atoms): 1,059 s on 16 vCPUs (AMD EPYC).", "single points of a molecule or a capped cluster in HSE06-D3(BJ), ωB97M-V, r²SCAN+rVV10, in a triple-zeta basis, in PySCF, 4 runs (2 to 17 atoms): 6 to 143 s each on 8 vCPUs (AMD EPYC, Intel Xeon).", "CCSD(T) of a molecule or a capped cluster in a triple-zeta basis, with MP2 in a quadruple-zeta one, in PySCF, 2 runs (2 to 15 atoms): 8 to 250 s each on 8 vCPUs (AMD EPYC).", "CCSD(T) of a molecule or a capped cluster in a triple-zeta basis, with MP2 in a quadruple-zeta one, in PySCF, 2 runs (17 atoms): 168 to 255 s each on 16 vCPUs (AMD EPYC, Intel Xeon)."]}